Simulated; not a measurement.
{"material": "amorphous P₀.₈Mg₀.₂O₂.₂ on monolayer MoS₂", "family": "amorphous insulators on monolayer channels", "design": {"channel": "MoS2", "host": "P", "guest": "Mg", "share": 0.2, "nitrogen": 0}, "what": "one cell of amorphous P₀.₈Mg₀.₂O₂.₂", "formula": "Mg7O77P28", "method": "Quenched from the melt with the learned potential PET-MAD, which also gave the vibrations, and relaxed with its cell in r²SCAN (our DFT code). The gap with vibrations is from one snapshot, so its difference from the gap at rest is noisy. A gap is at Γ. It passes over one filled level for every 20 anions, and up to as many empty ones that are spread over fewer than ten atoms. The optical permittivity is from r²SCAN in VASP.", "check_against_measurements": {"summary": "This method failed its check, against 20 barriers for holes by photoemission on MoS₂ and WS₂ of one or more layers. A change of insulator was 1.31 eV off (root mean square), where 0.5 was allowed and predicting no change gives 1.28. The values were 1.0 eV off, and the worst, one each of TiO₂ and ZnO, 2.5 eV. Three changes of channel on silica were 0.95 eV off, against 0.57. Six conduction edges by internal photoemission were from 0.4 eV too low to 1.4 eV too high. These figures are from before hydrogen was tethered to the anions in the melt. The channel's gap, which the barrier for electrons subtracts, is unchecked, as are the density, the permittivity and the bonds.", "properties": {}}, "caveats": ["By our own rule, a cell is partly crystallised if its cations' strongest Bragg peak is over half a perfect crystal's. Glassy ones have 0.15 to 0.4 of it, and some lie between.", "The hybrid's gaps of these glasses can miss those of real films by about 2 eV either way. Silica's is 9.9 eV against a measured 8.9 (Afanas'ev and Stesmans, 2000)."], "quench_ps": 14.1, "partly_crystallised": false, "density_g_cm3": 1.895, "optical_permittivity_zz": 1.926, "gap_ev": {"r2scan": 5.437, "hse06": 6.553, "dielectric_dependent_pbe0": 10.178, "dielectric_dependent_pbe0_with_vibrations": 10.05}, "cations": {"Mg": {"anions_around": 4.571, "median_bond_angstrom": 1.976}, "P": {"anions_around": 4.0, "median_bond_angstrom": 1.568}}, "largest_force_left_ev_angstrom": 0.047, "structure_from_learned_potential": {"lattice_angstrom": [[12.891, 0.0, 0.0], [0.0, 12.891, 0.0], [0.0, 0.0, 12.891]], "sites_fractional": [["O", 0.9223, 0.4533, 0.7366], ["O", 0.2418, 0.6738, 0.8967], ["O", 0.3491, 0.9315, 0.0987], ["P", 0.0003, 0.7309, 0.2846], ["O", 0.0546, 0.1624, 0.1592], ["P", 0.6191, 0.7072, 0.0954], ["P", 0.2974, 0.6647, 0.0103], ["O", 0.784, 0.5297, 0.6139], ["O", 0.9444, 0.4602, 0.5358], ["O", 0.8407, 0.1565, 0.5627], ["O", 0.3928, 0.5112, 0.8609], ["O", 0.5868, 0.6851, 0.3686], ["O", 0.4878, 0.9047, 0.3087], ["O", 0.7115, 0.1981, 0.7014], ["O", 0.6971, 0.0312, 0.6052], ["P", 0.6092, 0.071, 0.0983], ["P", 0.5995, 0.1815, 0.4183], ["O", 0.0011, 0.0249, 0.2978], ["O", 0.062, 0.8143, 0.0054], ["P", 0.3416, 0.426, 0.8021], ["O", 0.5788, 0.1826, 0.0986], ["P", 0.5036, 0.6625, 0.2841], ["P", 0.2764, 0.1864, 0.0494], ["P", 0.8138, 0.7889, 0.1832], ["O", 0.3734, 0.7257, 0.7508], ["O", 0.0344, 0.6407, 0.3451], ["O", 0.8828, 0.0647, 0.1586], ["O", 0.2668, 0.7517, 0.5569], ["P", 0.0386, 0.9325, 0.0035], ["O", 0.613, 0.0345, 0.2201], ["O", 0.9047, 0.2131, 0.7396], ["O", 0.602, 0.7816, 0.0112], ["Mg", 0.3953, 0.8064, 0.614], ["O", 0.5859, 0.0551, 0.7656], ["O", 0.7251, 0.059, 0.0626], ["O", 0.1827, 0.6847, 0.7204], ["P", 0.5139, 0.012, 0.289], ["O", 0.7871, 0.2309, 0.1414], ["Mg", 0.357, 0.4237, 0.0036], ["O", 0.3945, 0.7257, 0.0095], ["O", 0.6626, 0.644, 0.5354], ["Mg", 0.9105, 0.0967, 0.8457], ["O", 0.105, 0.6346, 0.5529], ["O", 0.2551, 0.0405, 0.8138], ["O", 0.3949, 0.6736, 0.3073], ["P", 0.7721, 0.065, 0.5172], ["P", 0.8222, 0.2306, 0.6626], ["P", 0.6056, 0.7379, 0.4818], ["Mg", 0.8206, 0.8383, 0.4247], ["O", 0.5657, 0.2222, 0.5173], ["O", 0.7305, 0.7021, 0.1413], ["O", 0.6591, 0.4287, 0.1574], ["P", 0.6901, 0.0731, 0.7271], ["O", 0.8534, 0.6787, 0.4998], ["P", 0.0013, 0.0667, 0.1852], ["P", 0.206, 0.6627, 0.5966], ["O", 0.335, 0.3311, 0.8685], ["O", 0.148, 0.9797, 0.9614], ["O", 0.7698, 0.8414, 0.2762], ["O", 0.2158, 0.7307, 0.0775], ["O", 0.3602, 0.9362, 0.687], ["O", 0.9849, 0.8334, 0.3469], ["O", 0.4008, 0.9282, 0.8824], ["O", 0.0697, 0.1054, 0.8276], ["P", 0.3565, 0.0413, 0.126], ["Mg", 0.4667, 0.8652, 0.0034], ["O", 0.8364, 0.9807, 0.4752], ["O", 0.8618, 0.8424, 0.0958], ["O", 0.8739, 0.1557, 0.9812], ["O", 0.4215, 0.0724, 0.2224], ["O", 0.7777, 0.7185, 0.6804], ["O", 0.8117, 0.3401, 0.6159], ["O", 0.543, 0.7323, 0.1879], ["Mg", 0.6557, 0.2822, 0.1861], ["O", 0.1675, 0.9198, 0.3042], ["P", 0.8199, 0.139, 0.0807], ["O", 0.9549, 0.9635, 0.9342], ["O", 0.2491, 0.1056, 0.1416], ["O", 0.7867, 0.0368, 0.7805], ["O", 0.8943, 0.7031, 0.2327], ["O", 0.5386, 0.5494, 0.2467], ["O", 0.6776, 0.8265, 0.469], ["O", 0.2829, 0.5652, 0.6016], ["P", 0.2672, 0.7304, 0.7936], ["O", 0.5962, 0.5913, 0.0656], ["O", 0.6136, 0.2456, 0.3228], ["P", 0.3263, 0.9377, 0.7964], ["O", 0.381, 0.1216, 0.0305], ["P", 0.7768, 0.6507, 0.5902], ["O", 0.236, 0.8486, 0.8124], ["O", 0.2265, 0.4567, 0.7551], ["O", 0.4752, 0.4405, 0.0941], ["O", 0.0757, 0.7629, 0.1939], ["O", 0.2853, 0.2964, 0.0742], ["P", 0.5662, 0.4939, 0.1394], ["P", 0.075, 0.9436, 0.3655], ["P", 0.8794, 0.4502, 0.6324], ["P", 0.2664, 0.4472, 0.6367], ["O", 0.2143, 0.3827, 0.5619], ["Mg", 0.9839, 0.5913, 0.4797], ["O", 0.5226, 0.0833, 0.385], ["O", 0.0615, 0.9667, 0.4748], ["O", 0.5432, 0.9937, 0.0448], ["O", 0.5042, 0.7585, 0.5315], ["O", 0.708, 0.1141, 0.4268], ["O", 0.3795, 0.4136, 0.6819], ["P", 0.0944, 0.72, 0.0809], ["O", 0.0427, 0.9673, 0.1186], ["O", 0.2907, 0.5554, 0.0434], ["P", 0.1623, 0.0732, 0.8835], ["O", 0.2026, 0.1657, 0.9546], ["O", 0.0459, 0.6233, 0.0532]]}, "structure_after_r2scan": {"lattice_angstrom": [[13.466, -0.509, 0.366], [-0.509, 12.497, 0.619], [0.366, 0.619, 11.876]], "sites_fractional": [["O", 0.8204, 0.4099, 0.8168], ["O", 0.2701, 0.6859, 0.8956], ["O", 0.3365, 0.9398, 0.1365], ["P", 0.9815, 0.7084, 0.2788], ["O", 0.0553, 0.1429, 0.1133], ["P", 0.6246, 0.7196, 0.0789], ["P", 0.3272, 0.7016, 0.0103], ["O", 0.7465, 0.5117, 0.6461], ["O", 0.9272, 0.4871, 0.633], ["O", 0.8193, 0.1581, 0.551], ["O", 0.3587, 0.4795, 0.844], ["O", 0.5901, 0.6639, 0.3756], ["O", 0.4431, 0.948, 0.4087], ["O", 0.7229, 0.1556, 0.7377], ["O", 0.6933, 0.0038, 0.6216], ["P", 0.6058, 0.071, 0.122], ["P", 0.6217, 0.1993, 0.4303], ["O", 0.0151, 0.0152, 0.3008], ["O", 0.0785, 0.7956, 0.0068], ["P", 0.3328, 0.4003, 0.761], ["O", 0.5994, 0.1889, 0.1227], ["P", 0.5098, 0.6455, 0.2877], ["P", 0.2819, 0.2, 0.0475], ["P", 0.8132, 0.7874, 0.1631], ["O", 0.3785, 0.7599, 0.7158], ["O", 0.971, 0.611, 0.3603], ["O", 0.8841, 0.0488, 0.1773], ["O", 0.2579, 0.7882, 0.5258], ["P", 0.0527, 0.9148, 0.9935], ["O", 0.573, 0.0139, 0.2511], ["O", 0.9118, 0.1981, 0.7226], ["O", 0.6213, 0.8083, 0.9904], ["Mg", 0.3929, 0.851, 0.5507], ["O", 0.6207, 0.9838, 0.8197], ["O", 0.7177, 0.0421, 0.1089], ["O", 0.1907, 0.7024, 0.7187], ["P", 0.4848, 0.0408, 0.3319], ["O", 0.8086, 0.2231, 0.1304], ["Mg", 0.3653, 0.4542, 0.006], ["O", 0.4097, 0.7862, 0.9879], ["O", 0.6382, 0.6352, 0.5684], ["Mg", 0.9309, 0.0718, 0.8348], ["O", 0.0948, 0.6649, 0.5514], ["O", 0.2556, 0.0658, 0.7847], ["O", 0.406, 0.6508, 0.3218], ["P", 0.761, 0.0533, 0.5152], ["P", 0.8184, 0.214, 0.6674], ["P", 0.5935, 0.7267, 0.4898], ["Mg", 0.8126, 0.8285, 0.4342], ["O", 0.6073, 0.2251, 0.5459], ["O", 0.7267, 0.6986, 0.1308], ["O", 0.6662, 0.444, 0.1345], ["P", 0.7128, 0.0234, 0.7527], ["O", 0.827, 0.682, 0.5315], ["P", 0.0008, 0.0483, 0.1745], ["P", 0.1981, 0.6915, 0.5814], ["O", 0.3475, 0.2868, 0.7914], ["O", 0.1577, 0.9838, 0.9622], ["O", 0.7825, 0.8186, 0.2763], ["O", 0.2368, 0.7439, 0.0851], ["O", 0.3613, 0.9775, 0.6432], ["O", 0.9748, 0.813, 0.3385], ["O", 0.4076, 0.9799, 0.8511], ["O", 0.0827, 0.1237, 0.824], ["P", 0.3451, 0.0528, 0.1502], ["Mg", 0.5167, 0.911, 0.9339], ["O", 0.8286, 0.9794, 0.4697], ["O", 0.8413, 0.8631, 0.0638], ["O", 0.864, 0.1134, 0.9718], ["O", 0.405, 0.0913, 0.2509], ["O", 0.7432, 0.6953, 0.7278], ["O", 0.7982, 0.3307, 0.6296], ["O", 0.5498, 0.733, 0.183], ["Mg", 0.6953, 0.298, 0.1731], ["O", 0.1602, 0.8993, 0.3143], ["P", 0.8213, 0.1172, 0.0879], ["O", 0.9851, 0.9359, 0.9043], ["O", 0.2455, 0.119, 0.1583], ["O", 0.813, 0.9896, 0.7773], ["O", 0.9029, 0.7058, 0.1868], ["O", 0.5397, 0.5359, 0.243], ["O", 0.6685, 0.8211, 0.4698], ["O", 0.2641, 0.5927, 0.5777], ["P", 0.2806, 0.7537, 0.7779], ["O", 0.5906, 0.6062, 0.0419], ["O", 0.6629, 0.2775, 0.3339], ["P", 0.3331, 0.9746, 0.7654], ["O", 0.3821, 0.1399, 0.0395], ["P", 0.7439, 0.6394, 0.6264], ["O", 0.2518, 0.8699, 0.8021], ["O", 0.2203, 0.4226, 0.7163], ["O", 0.4866, 0.4312, 0.0809], ["O", 0.086, 0.7227, 0.2097], ["O", 0.289, 0.315, 0.0594], ["P", 0.571, 0.4944, 0.1235], ["P", 0.0656, 0.915, 0.3733], ["P", 0.8315, 0.4397, 0.6953], ["P", 0.2652, 0.4653, 0.5902], ["O", 0.2287, 0.4157, 0.4943], ["Mg", 0.961, 0.6102, 0.5268], ["O", 0.5178, 0.1415, 0.3898], ["O", 0.037, 0.9184, 0.4927], ["O", 0.5427, 0.0113, 0.0482], ["O", 0.4911, 0.7458, 0.5271], ["O", 0.6901, 0.0946, 0.4246], ["O", 0.3754, 0.4482, 0.6311], ["P", 0.1238, 0.7017, 0.0864], ["O", 0.0251, 0.9388, 0.1174], ["O", 0.3449, 0.592, 0.0598], ["P", 0.1732, 0.0887, 0.8724], ["O", 0.2183, 0.1748, 0.9471], ["O", 0.0978, 0.5965, 0.0522]]}, "run_times": ["r²SCAN and HSE06 on the channel in our DFT code, 2 runs (3 to 12 atoms): 8 to 30 s each on 16 vCPUs (AMD EPYC, Intel Xeon).", "melt, quench and vibrations of the glass with PET-MAD, 6 runs (112 atoms): 2,535 to 2,893 s each on 4 vCPUs (AMD EPYC).", "r²SCAN relaxation of the glass in our DFT code, with no result: 626 s on 16 vCPUs (AMD EPYC).", "r²SCAN relaxation of the glass in our DFT code, 5 runs (112 atoms): 201 to 725 s each on 16 vCPUs (AMD EPYC).", "levels of the glass in our DFT code, once with HSE06 and twice with dielectric-dependent PBE0, 5 runs (112 atoms): 288 to 422 s each on 16 vCPUs (AMD EPYC).", "melt and quench of the film with PET-MAD, 16 runs (140 atoms): 1,125 to 2,765 s each on 4 vCPUs (AMD EPYC, Intel Xeon).", "relaxation of the sheet on the film with PET-MAD and D3, 16 runs (176 atoms): 482 to 892 s each on 4 vCPUs (AMD EPYC).", "r²SCAN+rVV10 relaxation of the stack in our DFT code, 16 runs (176 atoms): 70 to 193 s each on 16 vCPUs (AMD EPYC, Intel Xeon)."]}